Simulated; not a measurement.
{"formula": "C8H6Br2HgN4", "space_group": "P2_1/c", "property": "Bader charges", "method": {"name": "r²SCAN+rVV10, with Bader's analysis of the density", "program": "our DFT code", "known_error": "In our tests on over 100 crystals, our DFT code's and VASP's mean charges of an element differed by 0.01 e in the median, and by about 0.3 e at most, in perchlorates, where our DFT code's match a calculation with all the electrons."}, "notes": ["A Bader charge is not an oxidation state: in a salt it's usually smaller, and in an alloy it also counts how the atoms share the space.", "Our own script averages the atoms' charges, and gives any maximum of the density on a bond between two like atoms of a non-metal or metalloid to those atoms.", "The values leave out spin–orbit coupling.", "The remaining notes are on the crystal's structure and ground state.", "The gap in r²SCAN+rVV10 is typically 20 to 30% too narrow, by our tests."], "structure": {"cell": {"a": 10.716, "b": 3.947, "c": 12.744, "beta": 93.95}, "sites": [["Hg", "2a", 0, 0, 0], ["C", "4e", 0.2466, 0.2096, 0.3494], ["C", "4e", 0.3239, 0.0001, 0.9944], ["C", "4e", 0.3682, 0.1531, 0.3212], ["C", "4e", 0.4457, 0.0623, 0.967], ["N", "4e", 0.2255, 0.1133, 0.9354], ["N", "4e", 0.4674, 0.2341, 0.8793], ["H", "4e", 0.166, 0.1108, 0.3031], ["H", "4e", 0.3057, 0.6453, 0.5639], ["H", "4e", 0.3858, 0.0124, 0.2504], ["Br", "4e", 0.0906, 0.5978, 0.1413]], "relaxed_in": "r²SCAN+rVV10", "starting_structure": "a measured one from the Crystallography Open Database"}, "values": {"mean_charges_e": {"Hg": 0.8, "C": 0.56, "N": -1.28, "H": 0.12, "Br": -0.44}, "mean_basin_volumes_Å3": {"Hg": 21.9, "C": 9.5, "N": 15.5, "H": 6.0, "Br": 35.4}}, "ground_state": {"method": "r²SCAN+rVV10", "program": "our DFT code", "energy_above_hull_meV_per_atom": 273, "magnetic_order": "none"}, "notes_on_the_results": {"notes": ["The remaining notes are on the crystal's structure and ground state.", "Its volume ends 5% smaller than in the measured structure from which it began. The calculation leaves out thermal and zero-point expansion."]}, "run_times": {"this_property": ["Our DFT code, r²SCAN+rVV10 single point with Bader charges (42 atoms, 84 k-points): 28 s on 16 vCPUs (AMD EPYC)."]}}